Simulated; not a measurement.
{"formula": "SrAu5Sn2", "space_group": "Immm", "property": "Mössbauer parameters", "of": {"nucleus": "119Sn"}, "method": {"name": "r²SCAN", "program": "our DFT code", "known_error": "In our tests its isomer shifts missed 27 measured ones by 0.12 mm/s on average, and its splittings were typically a quarter off, and too large for tin(II)."}, "notes": ["The parameters are for atoms at rest. Velocities are for the γ ray of 23.87 keV. The splitting has the sign of eQVzz, for the excited level's tabulated quadrupole moment Q of −132 mb (Stone, IAEA, INDC(NDS)-0833, 2021).", "The isomer shift is against CaSnO₃ or SnO₂, from the density at the nucleus by a straight line that is fitted to the measured shifts of 27 sites. How well it ranks similar crystals hasn't been tested.", "Spin–orbit coupling is left out, which can move the gradients at and beside Au and Sn. In our tests it moved some heavy elements' by next to nothing, and Bi's in Bi₂Se₃ by over half."], "structure": {"cell": {"a": 4.409, "b": 7.331, "c": 11.266}, "sites": [["Sr", "2a", 0, 0, 0], ["Au", "2d", 0.5, 0, 0.5], ["Au", "8l", 0, 0.1937, 0.3741], ["Sn", "4j", 0.5, 0, 0.2547]], "relaxed_in": "r²SCAN", "starting_structure": "a calculated one from the Alexandria database"}, "values": {"sites": {"Sn": {"isomer_shift_mm_per_s": 1.92, "quadrupole_splitting_mm_per_s": -0.89, "Vzz_1e21_V_per_m2": 10.4, "asymmetry": 0.44, "Vzz_axis": "along a"}}}, "ground_state": {"method": "r²SCAN", "program": "our DFT code", "energy_above_hull_meV_per_atom": 35, "magnetic_order": "none"}, "repeats": [{"of": "a Mössbauer calculation", "report": ["Mössbauer parameters of ¹¹⁹Sn, by VASP in r²SCAN, for the crystal at rest and without moments. Every atom is held where it was in our DFT code's calculation of the quadrupole splitting.", "Sn: quadrupole splitting −0.86 mm/s, from Vzz = +9.95 along a and η = 0.48.", "Vzz is in 10²¹ V/m², and the splitting is for Q = −132 mb.", "Spin–orbit coupling is left out, which can move the gradients at and beside Au and Sn.", "By ABINIT in r²SCAN, with every atom held where it was in our DFT code's calculation, the isomer shift of ¹¹⁹Sn is +1.93 mm/s at Sn. ABINIT freezes the core electrons, so it has a straight-line calibration of its own, which misses 27 measured sites by 0.12 mm/s on average.", "ABINIT's shift is for our DFT code's structure, and comes from a line of its own, fitted to nearly the same measured crystals. The number of sites follows from the structure, which the repeat holds, so it isn't checked."]}], "notes_on_the_results": {"notes": ["By Löwdin's projections, Sn's valence shell holds 1.56 s and 2.97 p electrons, of which the p orbital along the axis of Vzz holds 0.95 electrons, and the two across it 1.01 each on average. These counts move charge from anions to cations, so they compare only between sites with like neighbours, and to about 0.03 electron. In our tests an imbalance of under 0.2 electron followed the gradient poorly. In a few test crystals an s electron was worth about +3.6 mm/s of shift, and a p electron −0.4."]}, "run_times": {"this_property": ["Our DFT code, r²SCAN single point with electric field gradients, 2 runs (8 atoms): 13 s (1,080 k-points) and 20 s (2,400 k-points) on 16 vCPUs (AMD EPYC).", "Our DFT code, r²SCAN single point (8 atoms, 540 k-points): 34 s on 4 vCPUs (AMD EPYC).", "Together these used 11 vCPU-minutes."]}}